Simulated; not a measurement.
{"title": "A matched pair for the selective deposition of Ru: Ru(tmm)(CO)₃, with toluidine as the inhibitor, on Cu(111) and on SiOCH", "precursor": "Ru(tmm)(CO)₃ [tricarbonyl(trimethylenemethane)ruthenium]", "inhibitor": "toluidine [p-toluidine]", "series": ["Selective deposition: Ru(tmm)(CO)₃ [tricarbonyl(trimethylenemethane)ruthenium], after each inhibitor, on two surfaces. The first is bare Cu(111), and the second is methylated amorphous SiO₂ (a model of SiOCH), with 2.8 Si–CH₃ and 1.4 OH per nm²"], "method": "Plane-wave PAW DFT, on periodic slabs. Learned potentials quenched any glass and proposed the poses and paths, and r²SCAN+rVV10 refined the lowest, so it gives the structures, bond lengths and charges. The other functionals' energies are single points on those structures, with hybrids only where the slab has a gap. A lower pose or path may exist, and only a few sorts of first reaction were searched. On a layer those were up to three sorts at what is left of the surface, and one attack on the inhibitor.", "known_errors": "Such calculations failed our test of whether they predict a measured selectivity. A kinetic rule, which we fixed beforehand, turned their energies into a call of growth on one surface, on the other, or with no selectivity. It was right for 22 of 50 published cases (44%), where always saying “no selectivity” is right for 25. Of the 25 selective cases it got 6 and had 3 backwards, and it called 9 of the other 25 selective. Where all the functionals agreed it was right for 19 of 38. On 24 further cases it got 11, as does that same guess. This tests the slabs, the energies and that rule together, and says nothing of any one energy's accuracy. The simpler comparisons of rates that are given here weren't tested themselves, and neither they nor the methods' agreement should be read as a forecast of whether or where a film grows. Each surface is one small, ideal patch, which is taken to stay as it is. A rate is that of the most reactive site that was found, however scarce, so a face with few such sites can seem as reactive as one with many. Steps, grain boundaries, dirt, later reactions, the precursor's decomposition in the gas and the growth of nuclei are left out, so a ratio of first steps' rates isn't a film's selectivity. This method's transition states missed our check against measurements: r²SCAN+rVV10 put 18 of 19, mostly of small molecules on silicon and metals, lower against the gas than experiments do, and was off by 0.38 eV on average (76% of their mean size, or 3.7 decades in a rate at 250 °C), and rev-vdW-DF2 by 0.30 eV (59%). A second check judged r²SCAN+rVV10's mean errors by pass marks that we fixed beforehand. Its measurements are mostly of small molecules, and its desorptions mostly of weakly bound ones, near 200 K. The 55 free-energy barriers to desorption from metals were 22% off, mostly too high, which passes, but is no better than guessing one value for all (rev-vdW-DF2 was 30% off, mostly too low, and misses). Without Au and Ag r²SCAN+rVV10's error is 32%, which would miss. The 31 on bare oxides and graphite were 18% off, which passes (rev-vdW-DF2 was 29% off, and misses). The 20 prefactors of desorption were 1.5 decades off, mostly too high, which only just passes, but is no better than guessing one value for all. The 16 free-energy barriers to a first reaction on metals were 26% off, mostly too low, which misses (rev-vdW-DF2 was 26% off, mostly too low, and misses). The 14 free-energy barriers to a layer's decomposition on metals were 51% off, mostly too high, which misses, and is no better than guessing one value for all (rev-vdW-DF2 was 50% off, and misses). The worst was four times too high, in a perfect layer that left its fragments no free site, and 3 more layers gave no value. The 10 chances that a precursor reacts at a collision were 4.2 decades off, too high in 8, which misses, and is no better than guessing one value for all (rev-vdW-DF2 was 4.0 decades off, too high in 8, and misses). About half of those references are our estimates from the dose that saturates a face, whereas the calculation is for its best site. The 12 chances that H₂ or CH₄ reacts at a collision with a metal were 1.6 decades off, too high in 12, which passes (rev-vdW-DF2 was 1.0 decades off, too high in 10, and passes). The 43 full layers' densities were 27% off, which misses. On metals the outcome was right for 42 of 43 molecules that react on heating, and 18 of 27 that leave whole, which misses. Another 5 of its slowest cases hadn't ended. No rate was checked for a precursor of Mo, Ru or Hf, on a native oxide, or for any precursor on a layer. The SiOCH slab may not be in its lowest form. ", "definitions": "Energies are electronic ones, in eV, with no zero-point term. A binding energy, a top and a reaction energy count from the surface and the molecule apart, and are negative where they lie lower. A reaction's top is its highest saddle, or what stands in for one, and its products may lie higher still. Its barrier is that top above the whole molecule's bound state, as it's given. No barrier was searched between that state and the gas or a path's start, so the desorption barrier is taken as the binding's size. A reaction's values are those of the site where its path was followed, and its product may lie lower at another. A table of the fastest reaction's rates takes each method's own fastest at each temperature. But on a layer each reaction's way in from the gas was followed too, and gives the top where it's the harder step. A star marks what is bound to the surface, and ·H a molecule or ligand that has taken up a hydrogen.", "rates": {"about": "Rates are by transition-state theory, from each named method's energies on r²SCAN+rVV10's structures, with a value for each temperature. The spread is the range of the methods' logarithms. rev-vdW-DF2 and optB88-vdW are close kin, so their agreement shows little. Gases are ideal, with their translation, rigid rotation, symmetry number and spin. Calculated vibrations are r²SCAN+rVV10's harmonic ones, of the whole molecule and of the surface's light atoms that it engages. A small imaginary one counts as real, and any under 50 cm⁻¹ is raised to that. Estimated vibrations come from a rule of ours, which turns a gas's rigid motions into soft vibrations and is fitted to calculated ones, so their prefactors are only typical ones. On 919 calculated states, most of them outside that fit, it misses the free energy's thermal part by 12% on average (about 13-fold in a rate at 280 °C), and by far more with bulky ligands, so it's shifted to match a like calculated state where there is one. For a bulky precursor that is bonded or reacting on an insulator's layer, that shift instead comes from fits of ours to how tightly its structure is held, made on about 4,000 calculated states. With each face left out in turn, they miss those states' thermal part by 5% on average (about threefold in a rate at 250 °C). They're less sure in the most crowded states, and at a top that is no saddle. On a conductor's layer the same fits are used, and are less sure, since they were made on insulators. They're corrected there by half of their mean miss on the clean face, for that precursor or else for others. Every site is taken to cover 0.2 nm², to match the calculated one, to ignore its neighbours and to trap each molecule that strikes it while it's empty. Desorption follows from that by detailed balance. “At once” marks a constant over kT/h, about 10¹³ s⁻¹, where this theory fails and no spread is given. A reaction's rate is how fast an unreacted site is converted for good, if that were its only reaction. A product can fall back until its by-product leaves, or until a further step uses it up, which is assumed to take a second. Only the time that a site spends unreacted is counted, unless a reaction's note says otherwise, so a rate can exceed that step's. An H atom that splits off an arriving molecule on a metal is assumed not to return. The rate includes the wait for a molecule, so it can't exceed the collisions, and methods that all reach that limit may still differ on the barrier. Tunnelling, other conformers and a weakly bound molecule's free gliding are left out, so the spread isn't the whole error. These are single steps on an ideal face, and not rates of growth.", "celsius": [150, 250, 350], "pressures_Pa": {"precursor": 10, "inhibitor": 100}}, "surfaces": {"Cu(111)": {"is": "bare Cu(111)", "work_function_eV": {"r²SCAN+rVV10": 4.93}}, "SiOCH": {"is": "methylated amorphous SiO₂ (a model of SiOCH), with 2.8 Si–CH₃ and 1.4 OH per nm²", "note": "This is one patch of 1.5 nm² of one glass, whose sites differ from each other and from other patches'. It has strained small rings, and hollows about 5 Å deep. Its methyls are all on top, where a real low-k film also has them inside, and often pores.", "slab's_band_edges_from_the_vacuum_eV": {"r²SCAN+rVV10": {"highest_filled": -7.73, "lowest_empty": -1.43}, "HSE06-D3(BJ)": {"highest_filled": -8.57, "lowest_empty": -1.24}}}}, "precursor_on_the_clean_surfaces": {"Cu(111)": {"cell": "0.88 nm², 64 atoms before the gas, 4×4 k-points and 540 eV", "doubts": ["Some of these results are doubtful; see the notes after them."], "whole_molecule": {"held_by": "3 bonds between its C and the face's Cu and 3 bonds between its Ru and the face's Cu", "shortest_distances_Å": {"its C to the face's Cu": 1.97, "its Ru to the face's Cu": 2.8}, "its_most_stretched_bond": "Ru–C, by 7%", "bader_charge_of_the_bound_molecule_e": -0.49, "binding_energy_eV": {"r²SCAN+rVV10": -0.74, "rev-vdW-DF2": -0.19, "optB88-vdW": -0.2, "spread": "0.55 eV (74%)"}, "vibrations": "calculated", "desorption": {"log10_prefactor_per_second_at_250_C": 18.4, "log10_rate_constant_per_second": {"r²SCAN+rVV10": [10.4, 11.9, 12.9], "rev-vdW-DF2": ["at once", "at once", "at once"], "optB88-vdW": ["at once", "at once", "at once"]}}}, "fastest_reaction_by_r²SCAN+rVV10_at_250_C": {"equation": "Ru(tmm)(CO)₃ → Ru(tmm)(CO)₂* + CO*", "doubts": ["Its top is the highest structure on the lowest way through all that DFT's search calculated, and may be no true saddle.", "Some of these results are doubtful; see the notes after them."], "sort": "scission of its Ru–CO bond", "lengths_at_its_top_Å": {"Ru–C, parting": 2.1}, "bader_charge_of_the_gas's_atoms_at_its_end_e": -0.65, "reaction_energy_eV": {"r²SCAN+rVV10": -1.67, "rev-vdW-DF2": -1.08, "optB88-vdW": -1.12, "spread": "0.59 eV (35%)"}, "vibrations": "calculated", "log10_prefactor_per_second_at_250_C": 13.4, "notes_on_the_results": {"doubts": ["An approximate top stands in for its transition state, so its rate is rough. By r²SCAN+rVV10 at 250 °C its product mostly falls back, so its rate rests on the assumed further step, and would be higher if that is quicker, as when its parts move apart on the metal or one of them desorbs."]}}, "other_reactions": [{"equation": "Ru(tmm)(CO)₃ → Ru(CO)₃* + tmm*", "doubts": ["Some of these results are doubtful; see the notes after them."], "r²SCAN+rVV10": {"reaction_energy_eV": -1.66}, "notes_on_the_results": {"doubts": ["At 250 °C its product mostly falls back.", "One of its bonds parts where no saddle was located, so its saddle is that of another stage.", "Its saddle is very loose, or another motion's.", "On its path the molecule comes near its periodic image, so the values include that contact."]}}, {"equation": "Ru(tmm)(CO)₃ → C₇H₅O₃Ru* + H*, by C–H scission", "r²SCAN+rVV10": {"reaction_energy_eV": -0.54}}], "notes_on_the_results": {"doubts": ["The lowest pose, at -1.38 eV in r²SCAN+rVV10, has one of the molecule's own bonds open. It isn't taken as the bound molecule, as a reaction's path opens such a bond on its way. That can be easy, and a molecule that settles in that pose is held more firmly, and may face higher barriers, than is given."]}}, "SiOCH": {"cell": "1.45 nm², 109 atoms before the gas, 1×1 k-points and 540 eV", "whole_molecule": {"held_by": "1 hydrogen bond between its O and the face's H", "shortest_distances_Å": {"its O to the face's H": 2.1}, "bader_charge_of_the_bound_molecule_e": 0.0, "binding_energy_eV": {"r²SCAN+rVV10": -0.62, "rev-vdW-DF2": -0.55, "optB88-vdW": -0.78, "HSE06-D3(BJ)": -0.7, "ωB97M-V": -0.64, "spread": "0.23 eV (37%)"}, "vibrations": "calculated", "desorption": {"log10_prefactor_per_second_at_250_C": 17.4, "log10_rate_constant_per_second": {"r²SCAN+rVV10": [11.4, 12.6, "at once"], "rev-vdW-DF2": [12.3, "at once", "at once"], "optB88-vdW": [9.5, 11.0, 12.0], "HSE06-D3(BJ)": [10.5, 11.8, 12.7], "ωB97M-V": [11.2, 12.4, "at once"], "spread": [2.8, null, null]}}}, "fastest_reaction_by_r²SCAN+rVV10_at_250_C": {"equation": "O–H* + Ru(tmm)(CO)₃ → O–Ru(CO)₃(tmm·H)*", "doubts": ["Some of these results are doubtful; see the notes after them."], "sort": "addition of the face's O–H to its tmm ligand and its Ru", "lengths_at_its_top_Å": {"O–H, parting": 0.99, "H–C, forming": 1.87, "Ru–O, forming": 2.7}, "bader_charge_of_the_gas's_atoms_at_its_end_e": 0.73, "reaction_energy_eV": {"r²SCAN+rVV10": -0.94, "rev-vdW-DF2": -0.77, "optB88-vdW": -1.09, "HSE06-D3(BJ)": -0.95, "ωB97M-V": -1.05, "spread": "0.32 eV (34%)"}, "vibrations": "calculated", "log10_prefactor_per_second_at_250_C": 13.0, "notes_on_the_results": {"doubts": ["By r²SCAN+rVV10 at 250 °C its product mostly falls back, so its rate rests on the assumed further step, and would be higher if that is quicker.", "Its saddle is very loose, or another motion's.", "Its reaction energy is that of a lower form of the product, to which no way was calculated."]}}, "other_reactions": [{"equation": "Ru(tmm)(CO)₃ → Ru(tmm)(CO)₂* + CO", "r²SCAN+rVV10": {"reaction_energy_with_the_by_product_in_the_gas_eV": 1.17}}]}}, "inhibitor_on_the_clean_surfaces": {"Cu(111)": {"cell": "0.88 nm², 64 atoms before the gas, 4×4 k-points and 510 eV", "whole_molecule": {"held_by": "1 bond between its N and the face's Cu", "shortest_distances_Å": {"its N to the face's Cu": 2.19}, "bader_charge_of_the_bound_molecule_e": 0.04, "binding_energy_eV": {"r²SCAN+rVV10": -1.32, "rev-vdW-DF2": -0.98, "optB88-vdW": -1.1, "spread": "0.34 eV (26%)"}, "vibrations": "calculated", "desorption": {"log10_prefactor_per_second_at_250_C": 17.8, "log10_rate_constant_per_second": {"r²SCAN+rVV10": [3.2, 6.0, 7.9], "rev-vdW-DF2": [7.3, 9.3, 10.7], "optB88-vdW": [5.8, 8.2, 9.7], "spread": [4.1, 3.3, 2.8]}}}, "fastest_reaction_by_r²SCAN+rVV10_at_250_C": {"equation": "toluidine → C₇H₈N* + H*, by C–H scission", "doubts": ["Some of these results are doubtful; see the notes after them."], "sort": "scission of one of its C–H bonds", "lengths_at_its_top_Å": {"C–H, parting": 1.84}, "bader_charge_of_the_gas's_atoms_at_its_end_e": -0.64, "vibrations": "calculated", "log10_prefactor_per_second_at_250_C": 12.8, "notes_on_the_results": {"doubts": ["By r²SCAN+rVV10 at 250 °C its H could return within a second, so its rate holds only if that H is carried off."]}}, "other_reactions": [{"equation": "toluidine → C₇H₈N* + H*, by N–H scission", "doubts": ["Some of these results are doubtful; see the notes after them."], "notes_on_the_results": {"doubts": ["Its reaction energy is that of a lower form of the product, to which no way was calculated."]}}]}, "SiOCH": {"cell": "1.45 nm², 109 atoms before the gas, 1×1 k-points and 540 eV", "whole_molecule": {"held_by": "1 hydrogen bond between its N and the face's H and 1 hydrogen bond between its H and the face's O", "shortest_distances_Å": {"its N to the face's H": 1.91, "its H to the face's O": 2.29}, "bader_charge_of_the_bound_molecule_e": 0.06, "binding_energy_eV": {"r²SCAN+rVV10": -1.03, "rev-vdW-DF2": -1.0, "optB88-vdW": -1.27, "HSE06-D3(BJ)": -1.15, "ωB97M-V": -1.1, "spread": "0.27 eV (26%)"}, "vibrations": "calculated", "desorption": {"log10_prefactor_per_second_at_250_C": 18.3, "log10_rate_constant_per_second": {"r²SCAN+rVV10": [7.4, 9.5, 10.9], "rev-vdW-DF2": [7.7, 9.8, 11.1], "optB88-vdW": [4.5, 7.2, 9.0], "HSE06-D3(BJ)": [5.9, 8.3, 9.9], "ωB97M-V": [6.5, 8.8, 10.3], "spread": [3.2, 2.6, 2.1]}}}, "fastest_reaction_by_r²SCAN+rVV10_at_250_C": {"equation": "OH* + toluidine → C₇H₈N* + H₂O", "sort": "condensation of its N–H with the face's O–H group", "lengths_at_its_top_Å": {"N–H, parting": 1.29, "Si–O, parting": 1.95, "H–O, forming": 1.22, "Si–N, forming": 1.84}, "reaction_energy_with_the_by_product_in_the_gas_eV": {"r²SCAN+rVV10": 0.18, "rev-vdW-DF2": 0.18, "optB88-vdW": 0.01, "HSE06-D3(BJ)": 0.03, "ωB97M-V": 0.06, "spread": "0.17 eV (94%)"}, "desorption_barrier_of_the_by_product_eV": {"r²SCAN+rVV10": 0.35, "rev-vdW-DF2": 0.3, "optB88-vdW": 0.36, "HSE06-D3(BJ)": 0.32, "ωB97M-V": 0.33, "spread": "0.06 eV (17%)"}, "vibrations": "calculated", "log10_prefactor_per_second_at_250_C": 12.0}, "other_reactions": [{"equation": "toluidine → C₇H₈N* + H*, by N–H scission, opening one of the face's Si–O bonds", "notes_on_the_results": {"doubts": ["At 250 °C its product mostly falls back."]}}]}}, "inhibitor_layers": {"Cu(111)": {"height_Å": 6.7, "bonds_to_the_face": {"N–Cu": {"for_each_molecule": 2.0, "mean_Å": 2.02}}, "share_of_the_face_hidden_from_above": 1.0, "widest_opening_from_above_Å": 0.4, "widest_opening_with_one_missing_Å": 1.6, "energy_of_adding_the_first_eV": {"r²SCAN+rVV10": -0.64, "rev-vdW-DF2": -0.21, "optB88-vdW": -0.28, "spread": "0.43 eV (67%)"}}, "SiOCH": {"no_layer": "No layer was built, since by r²SCAN+rVV10 the whole molecule leaves within a second even at 100 °C, and no reaction that was found would leave a lasting product within an hour at 1 kPa and up to 400 °C."}}, "precursor_on_a_full_layer": {"Cu(111)": {"cell": "1.48 nm², with 204 atoms in the slab and its layer, 2×2 k-points and a cutoff of 540 eV", "not_searched": ["No attack on the inhibitor was searched, since none of the usual sorts suits it and this precursor.", "The clean face's reaction Ru(tmm)(CO)₃ → C₇H₅O₃Ru* + H*, by C–H scission wasn't searched here."], "whole_molecule": {"held_by": "no bond or hydrogen bond, going by distances", "shortest_distances_Å": {"its O to an inhibitor's H": 2.5}, "height_of_its_Ru_above_the_undisturbed_layer's_highest_heavy_atom_Å": 2.8, "bader_charge_of_the_bound_molecule_e": -0.02, "binding_energy_eV": {"r²SCAN+rVV10": -0.43, "rev-vdW-DF2": -0.36, "optB88-vdW": -0.56, "spread": "0.20 eV (47%)"}, "vibrations": "estimated", "desorption": {"log10_rate_constant_per_second": {"r²SCAN+rVV10": ["at once", "at once", "at once"], "rev-vdW-DF2": ["at once", "at once", "at once"], "optB88-vdW": [12.2, "at once", "at once"]}}}, "fastest_reaction_by_r²SCAN+rVV10_at_250_C": {"equation": "Ru(tmm)(CO)₃ → Ru(tmm)(CO)₂* + CO*", "doubts": ["Some of these results are doubtful; see the notes after them."], "sort": "scission of its Ru–CO bond", "lengths_at_its_top_Å": {"Ru–C, parting": 2.54}, "reaction_energy_eV": {"r²SCAN+rVV10": 1.26, "rev-vdW-DF2": 1.32, "optB88-vdW": 0.91, "spread": "0.41 eV (33%)"}, "vibrations": "estimated", "log10_prefactor_per_second_at_250_C": 11.5, "notes_on_the_results": {"doubts": ["By r²SCAN+rVV10 at 250 °C its product mostly falls back, so its rate rests on the assumed further step, and would be higher if that is quicker.", "Its saddle wasn't followed down to the reactants and the products.", "The search moved inhibitors by up to 2.6 Å across the face, and the energies include that. No barrier to those moves was calculated, so the layer may block more than this shows.", "The search drew one of the face's own Cu atoms 2.1 Å up, and the energies include that. No barrier to that was calculated.", "The search drew one of the face's own Cu atoms 2.4 Å up in the products, and the energies include that. No barrier to that was calculated."]}}}}, "precursor_on_a_layer_with_one_molecule_missing": {"Cu(111)": {"cell": "1.48 nm², with 188 atoms in the slab and its layer, 2×2 k-points and a cutoff of 540 eV", "not_searched": ["No attack on the inhibitor was searched, since none of the usual sorts suits it and this precursor.", "The clean face's reaction Ru(tmm)(CO)₃ → C₇H₅O₃Ru* + H*, by C–H scission wasn't searched here."], "whole_molecule": {"held_by": "no bond or hydrogen bond, going by distances", "shortest_distances_Å": {"its O to an inhibitor's H": 2.58}, "height_of_its_Ru_above_the_undisturbed_layer's_highest_heavy_atom_Å": 0.9, "bader_charge_of_the_bound_molecule_e": -0.02, "binding_energy_eV": {"r²SCAN+rVV10": -0.63, "rev-vdW-DF2": -0.54, "optB88-vdW": -0.79, "spread": "0.25 eV (40%)"}, "vibrations": "estimated", "desorption": {"log10_prefactor_per_second_at_250_C": 17.6, "log10_rate_constant_per_second": {"r²SCAN+rVV10": [11.3, 12.5, "at once"], "rev-vdW-DF2": [12.4, "at once", "at once"], "optB88-vdW": [9.5, 11.1, 12.1], "spread": [2.9, null, null]}}}}}, "comparison": {"about": "These are calculated steps on ideal slabs, and no forecast of whether or where a film grows, even where the methods agree. A rule that we built on such steps called 22 of 50 published cases of selective deposition rightly (44%), where always saying “no selectivity” gets 25. What follows comes from the same states as the rates above. The precursor's uptake is how often an empty site gains it for at least a second. Where the bound molecule stays that long, every collision is assumed to count, less any that a calculated saddle before that state turns back. Otherwise it's the collisions times the chance of its likeliest reaction that leaves its central atom there. It has a range where a product can fall back or carry that atom off, or where the whole molecule, if it ignored its neighbours, would fill most sites but leaves within a second, as the further step that uses that state up takes a second or no time. Where r²SCAN+rVV10 has a by-product leave within that second, its calculated exit is the further step, and gives no range. By our own criterion the inhibitor stays where a lone molecule takes the layer's form within 100 s at 100 Pa, and then can't return to the gas within a second. A form that loses an H to a metal, or an acidic one to a bare metallic nitride's N or a metal's adsorbed O (whose hop to the metal is assumed), stays instead unless it's over 0.2 eV uphill in free energy, with that H adsorbed or gone as H₂ at 0.1 Pa, and always where we lack the H's energy. The layer is then taken to be complete, unless heat removes one of its molecules, or takes one over the top of a scission on a metal (other than a β hydrogen's), within a second, which may only thin it, and the precursor then has no rate. Nor has it where a form that wouldn't last crosses such a top, or loses one of two fragments other than H, sooner than it returns to the gas. Otherwise, where no form stays the surface is taken to be clean, though a few molecules may still break there, and where only another form does, whose layer wasn't calculated, the precursor has no rate. A layer is full by our own cut-off on what a further molecule gains, and a missing molecule's site is as it was before the inhibitor came. Further bonds, cross-links and reactions of a molecule's leftover ligands are left out, and only a few sorts of loss were searched. A form that has given off a by-product is assumed not to return, though on a hydroxylated oxide it might, by taking a neighbouring OH's proton.", "the_inhibitor's_fate": {"Cu(111)": {"note": "These leave out its decomposition, which has no calculated rate.", "r²SCAN+rVV10": ["stays unless it decomposes", "stays but may not fill its layer", "stays only if its by-product can't return"], "rev-vdW-DF2": ["doesn't stay", "doesn't stay", "doesn't stay"], "optB88-vdW": ["reacts too slowly to stay", "doesn't stay", "doesn't stay"]}, "SiOCH": {"r²SCAN+rVV10": ["reacts too slowly to stay", "reacts too slowly to stay", "reacts too slowly to stay"], "rev-vdW-DF2": ["reacts too slowly to stay", "reacts too slowly to stay", "reacts too slowly to stay"], "optB88-vdW": ["reacts too slowly to stay", "reacts too slowly to stay", "reacts too slowly to stay"], "HSE06-D3(BJ)": ["reacts too slowly to stay", "reacts too slowly to stay", "reacts too slowly to stay"], "ωB97M-V": ["reacts too slowly to stay", "reacts too slowly to stay", "reacts too slowly to stay"]}}, "log10_of_the_precursor's_uptake_on_Cu(111)_over_that_on_SiOCH": {"without the inhibitor": {"r²SCAN+rVV10": [10.9, "8.8 to 10.2", "5.8 to 11.0"], "rev-vdW-DF2": [6.0, "2.7 to 7.3", "0.8 to 8.3"], "optB88-vdW": ["3.1 to 5.0", "0.7 to 5.3", "-1.4 to 6.6"], "spread": [7.8, 8.1, 7.2]}}, "at_250_C": {"the inhibitor": "By r²SCAN+rVV10, on Cu(111) the inhibitor stays but may not fill its layer, and on SiOCH it reacts too slowly to stay. On Cu(111) the layer's form lasts only if the H that it loses is carried off. On Cu(111) the full layer's free energy is about 0.4 eV a cell above that of 1 of its 6 molecules, with its by-product at 0.1 Pa, so it may not fill. On Cu(111) no rate is given for the layer's loss by heat or H₂. By rev-vdW-DF2 and optB88-vdW, on Cu(111) it doesn't stay.", "without the inhibitor": "By r²SCAN+rVV10, on Cu(111) the precursor is taken up by reacting (Ru(tmm)(CO)₃ → Ru(tmm)(CO)₂* + CO*), at very roughly 10^3 s⁻¹, or at about 10^4 s⁻¹ if the product of another path (Ru(tmm)(CO)₃ → Ru(CO)₃* + tmm*), which can fall back, is used up at once. On Cu(111) the top is approximate, so the rate is rough. On SiOCH the precursor is taken up by reacting (O–H* + Ru(tmm)(CO)₃ → O–Ru(CO)₃(tmm·H)*), at about 10^-6 s⁻¹. On SiOCH that reaction may have an easier way than the one that is given, so the rate may be too low. Its calculated uptake is at least tenfold faster on Cu(111) by r²SCAN+rVV10 and rev-vdW-DF2, but left undecided between the two by optB88-vdW."}}, "run_times": {"about": "Measured hours of all the calculations that this pair draws on, most of which other records share. A card is a GPU.", "programs": ["dft", "dft", "PET-MAD-S 1.6.0", "dft-python", "simple-dftd3 1.7"], "r²SCAN+rVV10": {"core_hours": 1631.56, "card_hours": 0.31}, "rev-vdW-DF2": {"core_hours": 219.23}, "optB88-vdW": {"core_hours": 203.67}, "HSE06-D3(BJ)": {"core_hours": 16.36, "card_hours": 0.05}, "ωB97M-V": {"core_hours": 46.06, "card_hours": 0.1}, "searches, and other runs": {"core_hours": 806.14, "card_hours": 0.24}}}